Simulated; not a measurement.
{"title": "A matched pair for the selective deposition of Ir: Ir(MeCp)(chd), with SiMe₃(NMe₂) as the inhibitor, on Cu(111) and on SiOCH", "precursor": "Ir(MeCp)(chd) [(1,3-cyclohexadiene)(methylcyclopentadienyl)iridium]", "inhibitor": "SiMe₃(NMe₂) [(dimethylamino)trimethylsilane]", "co-reactant": "H₂ [hydrogen]", "series": ["Selective deposition: each precursor, after SiMe₃(NMe₂) [(dimethylamino)trimethylsilane], on two surfaces. The first is bare Cu(111), and the second is methylated amorphous SiO₂ (a model of SiOCH), with 2.8 Si–CH₃ and 1.4 OH per nm²"], "method": "Plane-wave PAW DFT, on periodic slabs. Learned potentials quenched any glass and proposed the poses and paths, and r²SCAN+rVV10 refined the lowest, so it gives the structures, bond lengths and charges. The other functionals' energies are single points on those structures, with hybrids only where the slab has a gap. A lower pose or path may exist, and only a few sorts of first reaction were searched. On a layer those were up to three sorts at what is left of the surface, and one attack on the inhibitor.", "known_errors": "Such calculations failed our test of whether they predict a measured selectivity. A kinetic rule, which we fixed beforehand, turned their energies into a call of growth on one surface, on the other, or with no selectivity. It was right for 22 of 50 published cases (44%), where always saying “no selectivity” is right for 25. Of the 25 selective cases it got 6 and had 3 backwards, and it called 9 of the other 25 selective. Where all the functionals agreed it was right for 19 of 38. On 24 further cases it got 11, as does that same guess. This tests the slabs, the energies and that rule together, and says nothing of any one energy's accuracy. The simpler comparisons of rates that are given here weren't tested themselves, and neither they nor the methods' agreement should be read as a forecast of whether or where a film grows. Each surface is one small, ideal patch, which is taken to stay as it is. A rate is that of the most reactive site that was found, however scarce, so a face with few such sites can seem as reactive as one with many. Steps, grain boundaries, dirt, later reactions, the precursor's decomposition in the gas and the growth of nuclei are left out, so a ratio of first steps' rates isn't a film's selectivity. This method's transition states missed our check against measurements: r²SCAN+rVV10 put 18 of 19, mostly of small molecules on silicon and metals, lower against the gas than experiments do, and was off by 0.38 eV on average (76% of their mean size, or 3.7 decades in a rate at 250 °C), and rev-vdW-DF2 by 0.30 eV (59%). A second check judged r²SCAN+rVV10's mean errors by pass marks that we fixed beforehand. Its measurements are mostly of small molecules, and its desorptions mostly of weakly bound ones, near 200 K. The 55 free-energy barriers to desorption from metals were 22% off, mostly too high, which passes, but is no better than guessing one value for all (rev-vdW-DF2 was 30% off, mostly too low, and misses). Without Au and Ag r²SCAN+rVV10's error is 32%, which would miss. The 31 on bare oxides and graphite were 18% off, which passes (rev-vdW-DF2 was 29% off, and misses). The 20 prefactors of desorption were 1.5 decades off, mostly too high, which only just passes, but is no better than guessing one value for all. The 16 free-energy barriers to a first reaction on metals were 26% off, mostly too low, which misses (rev-vdW-DF2 was 26% off, mostly too low, and misses). The 14 free-energy barriers to a layer's decomposition on metals were 51% off, mostly too high, which misses, and is no better than guessing one value for all (rev-vdW-DF2 was 50% off, and misses). The worst was four times too high, in a perfect layer that left its fragments no free site, and 3 more layers gave no value. The 10 chances that a precursor reacts at a collision were 4.2 decades off, too high in 8, which misses, and is no better than guessing one value for all (rev-vdW-DF2 was 4.0 decades off, too high in 8, and misses). About half of those references are our estimates from the dose that saturates a face, whereas the calculation is for its best site. The 12 chances that H₂ or CH₄ reacts at a collision with a metal were 1.6 decades off, too high in 12, which passes (rev-vdW-DF2 was 1.0 decades off, too high in 10, and passes). The 43 full layers' densities were 27% off, which misses. On metals the outcome was right for 42 of 43 molecules that react on heating, and 18 of 27 that leave whole, which misses. Another 5 of its slowest cases hadn't ended. No rate was checked for a precursor of Mo, Ru or Hf, on a native oxide, or for any precursor on a layer. The SiOCH slab may not be in its lowest form. ", "definitions": "Energies are electronic ones, in eV, with no zero-point term. A binding energy, a top and a reaction energy count from the surface and the molecule apart, and are negative where they lie lower. A reaction's top is its highest saddle, or what stands in for one, and its products may lie higher still. Its barrier is that top above the whole molecule's bound state, as it's given. No barrier was searched between that state and the gas or a path's start, so the desorption barrier is taken as the binding's size. A reaction's values are those of the site where its path was followed, and its product may lie lower at another. A table of the fastest reaction's rates takes each method's own fastest at each temperature. But on a layer each reaction's way in from the gas was followed too, and gives the top where it's the harder step. A layer's loss counts from the intact layer, with any co-reactant apart. It's that of one of the better-held molecules, so a weaker one may go sooner, and the last ones later. A method that has no value for it is given r²SCAN+rVV10's in the fates. Those and the uptakes are a freshly dosed layer's, before any co-reactant. A star marks what is bound to the surface, and ·H a molecule or ligand that has taken up a hydrogen.", "rates": {"about": "Rates are by transition-state theory, from each named method's energies on r²SCAN+rVV10's structures, with a value for each temperature. The spread is the range of the methods' logarithms. rev-vdW-DF2 and optB88-vdW are close kin, so their agreement shows little. Gases are ideal, with their translation, rigid rotation, symmetry number and spin. Calculated vibrations are r²SCAN+rVV10's harmonic ones, of the whole molecule and of the surface's light atoms that it engages. A small imaginary one counts as real, and any under 50 cm⁻¹ is raised to that. Estimated vibrations come from a rule of ours, which turns a gas's rigid motions into soft vibrations and is fitted to calculated ones, so their prefactors are only typical ones. On 919 calculated states, most of them outside that fit, it misses the free energy's thermal part by 12% on average (about 13-fold in a rate at 280 °C), and by far more with bulky ligands, so it's shifted to match a like calculated state where there is one. For a bulky precursor that is bonded or reacting on an insulator's layer, that shift instead comes from fits of ours to how tightly its structure is held, made on about 4,000 calculated states. With each face left out in turn, they miss those states' thermal part by 5% on average (about threefold in a rate at 250 °C). They're less sure in the most crowded states, and at a top that is no saddle. Every site is taken to cover 0.2 nm², to match the calculated one, to ignore its neighbours and to trap each molecule that strikes it while it's empty. Desorption follows from that by detailed balance. “At once” marks a constant over kT/h, about 10¹³ s⁻¹, where this theory fails and no spread is given. A reaction's rate is how fast an unreacted site is converted for good, if that were its only reaction. A product can fall back until its by-product leaves, or until a further step uses it up, which is assumed to take a second. Only the time that a site spends unreacted is counted, so a rate can exceed that step's. A layer's group that leaves as a molecule counts as lost only once it's in the gas. An H atom that splits off an arriving molecule on a metal is assumed not to return. The rate includes the wait for a molecule, so it can't exceed the collisions, and methods that all reach that limit may still differ on the barrier. Tunnelling, other conformers and a weakly bound molecule's free gliding are left out, so the spread isn't the whole error. These are single steps on an ideal face, and not rates of growth.", "celsius": [150, 250, 350], "pressures_Pa": {"precursor": 10, "inhibitor": 100, "co-reactant": 100}}, "surfaces": {"Cu(111)": {"is": "bare Cu(111)", "work_function_eV": {"r²SCAN+rVV10": 4.93}}, "SiOCH": {"is": "methylated amorphous SiO₂ (a model of SiOCH), with 2.8 Si–CH₃ and 1.4 OH per nm²", "note": "This is one patch of 1.5 nm² of one glass, whose sites differ from each other and from other patches'. It has strained small rings, and hollows about 5 Å deep. Its methyls are all on top, where a real low-k film also has them inside, and often pores.", "slab's_band_edges_from_the_vacuum_eV": {"r²SCAN+rVV10": {"highest_filled": -7.73, "lowest_empty": -1.43}, "HSE06-D3(BJ)": {"highest_filled": -8.57, "lowest_empty": -1.24}}}}, "precursor_on_the_clean_surfaces": {"Cu(111)": {"cell": "0.88 nm², 64 atoms before the gas, 4×4 k-points and 570 eV", "whole_molecule": {"shortest_distances_Å": {"its C to the face's Cu": 2.74}, "bader_charge_of_the_bound_molecule_e": 0.03, "binding_energy_eV": {"r²SCAN+rVV10": -0.92, "rev-vdW-DF2": -0.67, "optB88-vdW": -0.82, "spread": "0.25 eV (27%)"}, "vibrations": "calculated", "desorption": {"log10_prefactor_per_second_at_250_C": 17.2, "log10_rate_constant_per_second": {"r²SCAN+rVV10": [7.3, 9.2, 10.5], "rev-vdW-DF2": [10.3, 11.7, 12.6], "optB88-vdW": [8.5, 10.2, 11.3], "spread": [3.0, 2.5, 2.1]}}}, "fastest_reaction_by_r²SCAN+rVV10_at_250_C": {"equation": "Ir(MeCp)(chd) → Ir(chd)* + MeCp*", "doubts": ["Some of these results are doubtful; see the notes after them."], "sort": "scission of its Ir–MeCp bond", "lengths_at_its_top_Å": {"Ir–C, parting": 2.44}, "bader_charge_of_the_gas's_atoms_at_its_end_e": -0.49, "barrier_eV": {"r²SCAN+rVV10": 0.89, "rev-vdW-DF2": 0.93, "optB88-vdW": 0.86, "spread": "0.07 eV (8%)"}, "top_eV": {"r²SCAN+rVV10": -0.03, "rev-vdW-DF2": 0.26, "optB88-vdW": 0.05, "spread": "0.29 eV"}, "reaction_energy_eV": {"r²SCAN+rVV10": -1.58, "rev-vdW-DF2": -0.97, "optB88-vdW": -1.16, "spread": "0.61 eV (39%)"}, "vibrations": "calculated", "log10_prefactor_per_second_at_250_C": 12.7, "notes_on_the_results": {"doubts": ["Its reaction energy is that of a lower form of the product, to which no way was calculated."]}}, "other_reactions": [{"equation": "Ir(MeCp)(chd) → Ir(MeCp)* + chd*", "r²SCAN+rVV10": {"top_eV": 0.08, "reaction_energy_eV": -1.0}, "notes_on_the_results": {"doubts": ["At 250 °C its product mostly falls back."]}}, {"equation": "Ir(MeCp)(chd) → C₁₂H₁₄Ir* + H*, by C–H scission", "doubts": ["Some of these results are doubtful; see the notes after them."], "r²SCAN+rVV10": {"top_eV": 0.12, "reaction_energy_eV": -0.84}, "notes_on_the_results": {"doubts": ["Its reaction energy is that of a lower form of the product, to which no way was calculated."]}}]}}, "inhibitor_on_the_clean_surfaces": {"Cu(111)": {"cell": "0.88 nm², 64 atoms before the gas, 4×4 k-points and 510 eV", "whole_molecule": {"shortest_distances_Å": {"its N to the face's Cu": 2.36}, "its_most_stretched_bond": "Si–N, by 4%", "bader_charge_of_the_bound_molecule_e": 0.0, "binding_energy_eV": {"r²SCAN+rVV10": -0.93, "rev-vdW-DF2": -0.66, "optB88-vdW": -0.81, "spread": "0.27 eV (29%)"}, "vibrations": "calculated", "desorption": {"log10_prefactor_per_second_at_250_C": 18.0, "log10_rate_constant_per_second": {"r²SCAN+rVV10": [7.8, 9.7, 11.0], "rev-vdW-DF2": [11.0, 12.4, "at once"], "optB88-vdW": [9.2, 10.9, 12.0], "spread": [3.2, 2.7, null]}}}, "fastest_reaction_by_r²SCAN+rVV10_at_250_C": {"equation": "SiMe₃(NMe₂) → C₅H₁₄NSi* + H*, by C–H scission", "doubts": ["Some of these results are doubtful; see the notes after them."], "sort": "scission of one of its C–H bonds", "lengths_at_its_top_Å": {"C–H, parting": 2.1}, "bader_charge_of_the_gas's_atoms_at_its_end_e": -0.26, "barrier_eV": {"r²SCAN+rVV10": 0.96, "rev-vdW-DF2": 0.87, "optB88-vdW": 0.94, "spread": "0.09 eV (9%)"}, "top_eV": {"r²SCAN+rVV10": 0.03, "rev-vdW-DF2": 0.21, "optB88-vdW": 0.13, "spread": "0.18 eV"}, "reaction_energy_eV": {"r²SCAN+rVV10": -0.37, "rev-vdW-DF2": -0.09, "optB88-vdW": -0.17, "spread": "0.28 eV (76%)"}, "vibrations": "calculated", "log10_prefactor_per_second_at_250_C": 13.2, "notes_on_the_results": {"doubts": ["By r²SCAN+rVV10 at 250 °C its H could return within a second, so its rate holds only if that H is carried off."]}}, "log10_rate_of_the_fastest_reaction_per_site_per_second": {"r²SCAN+rVV10": [0.8, 0.7, 0.7], "rev-vdW-DF2": [-1.3, -1.0, -0.8], "optB88-vdW": [-0.3, -0.2, -0.1], "spread": [2.1, 1.7, 1.5]}, "other_reactions": [{"equation": "SiMe₃(NMe₂) → SiMe₃* + NMe₂*", "r²SCAN+rVV10": {"top_eV": 0.87, "reaction_energy_eV": -0.45}}]}, "SiOCH": {"cell": "1.45 nm², 109 atoms before the gas, 1×1 k-points and 540 eV", "whole_molecule": {"shortest_distances_Å": {"its N to the face's H": 1.68}, "bader_charge_of_the_bound_molecule_e": 0.08, "binding_energy_eV": {"r²SCAN+rVV10": -0.84, "rev-vdW-DF2": -0.79, "optB88-vdW": -0.98, "HSE06-D3(BJ)": -0.88, "ωB97M-V": -0.82, "spread": "0.19 eV (23%)"}, "vibrations": "calculated", "desorption": {"log10_prefactor_per_second_at_250_C": 18.2, "log10_rate_constant_per_second": {"r²SCAN+rVV10": [9.3, 11.0, 12.2], "rev-vdW-DF2": [9.9, 11.5, 12.6], "optB88-vdW": [7.6, 9.7, 11.0], "HSE06-D3(BJ)": [8.8, 10.6, 11.8], "ωB97M-V": [9.5, 11.2, 12.3], "spread": [2.3, 1.8, 1.6]}}}, "fastest_reaction_by_r²SCAN+rVV10_at_250_C": {"equation": "O–H* + SiMe₃(NMe₂) → O–SiMe₃* + HNMe₂", "sort": "exchange of its NMe₂ with the face's O–H", "lengths_at_its_top_Å": {"O–H, parting": 1.65, "H–N, forming": 1.05, "Si–O, forming": 2.31}, "barrier_eV": {"r²SCAN+rVV10": 0.56, "rev-vdW-DF2": 0.52, "optB88-vdW": 0.49, "HSE06-D3(BJ)": 0.58, "ωB97M-V": 0.5, "spread": "0.09 eV (16%)"}, "top_eV": {"r²SCAN+rVV10": -0.28, "rev-vdW-DF2": -0.27, "optB88-vdW": -0.49, "HSE06-D3(BJ)": -0.3, "ωB97M-V": -0.32, "spread": "0.22 eV (79%)"}, "reaction_energy_with_the_by_product_in_the_gas_eV": {"r²SCAN+rVV10": -1.0, "rev-vdW-DF2": -0.93, "optB88-vdW": -1.06, "HSE06-D3(BJ)": -1.07, "ωB97M-V": -1.02, "spread": "0.14 eV (14%)"}, "desorption_barrier_of_the_by_product_eV": {"r²SCAN+rVV10": 0.41, "rev-vdW-DF2": 0.4, "optB88-vdW": 0.57, "HSE06-D3(BJ)": 0.46, "ωB97M-V": 0.45, "spread": "0.17 eV (41%)"}, "vibrations": "calculated", "log10_prefactor_per_second_at_250_C": 11.9}, "log10_rate_of_the_fastest_reaction_per_site_per_second": {"r²SCAN+rVV10": [0.6, 0.3, 0.0], "rev-vdW-DF2": [0.5, 0.2, 0.0], "optB88-vdW": [3.0, 2.2, 1.7], "HSE06-D3(BJ)": [0.8, 0.4, 0.2], "ωB97M-V": [1.1, 0.6, 0.4], "spread": [2.5, 2.0, 1.7]}}}, "inhibitor_layers": {"Cu(111)": {"form": "a layer of SiC₅H₁₄N from SiMe₃(NMe₂), held by C–Cu bonds (SiMe₃(NMe₂) → SiC₅H₁₄N* + ½ H₂)", "height_Å": 6.2, "bonds_to_the_face": {"C–Cu": {"for_each_molecule": 1.5, "mean_Å": 2.17}, "N–Cu": {"for_each_molecule": 0.2, "mean_Å": 2.19}}, "share_of_the_face_hidden_from_above": 0.98, "widest_opening_from_above_Å": 0.5, "widest_opening_with_one_missing_Å": 5.2, "energy_of_adding_the_first_eV": {"r²SCAN+rVV10": -0.1, "rev-vdW-DF2": 0.21, "optB88-vdW": 0.15, "spread": "0.31 eV (310%)"}, "notes_on_the_results": {"doubts": ["By r²SCAN+rVV10 this form wouldn't be taken up in 100 s at 100 Pa and then stay for a second, between 100 and 300 °C, so the layer may not form.", "At 200 °C, with the inhibitor at 100 Pa and what it gives off at 0.1 Pa, this layer's free energy is about 2.2 eV a cell above that of the clean face, by r²SCAN+rVV10 and a lone molecule's thermal terms. So it would fill only with more of the inhibitor, or less of that gas."]}}, "SiOCH": {"form": "a layer of SiC₃H₉ from SiMe₃(NMe₂), held by Si–O bonds, in place of some of the face's H (SiMe₃(NMe₂) + H* → SiC₃H₉* + C₂H₇N)", "doubts": ["Some of these results are doubtful; see the notes after them."], "molecules_in_the_cell": 1, "molecules_per_nm2": 0.7, "height_Å": 3.1, "bonds_to_the_face": {"Si–O": {"for_each_molecule": 1.0, "mean_Å": 1.65}}, "share_of_the_face_hidden_from_above": 0.2, "widest_opening_from_above_Å": 10.4, "face's_protons_left_in_the_cell": {"O–H": 1}, "energy_of_adding_the_first_eV": {"r²SCAN+rVV10": -1.0, "rev-vdW-DF2": -0.94, "optB88-vdW": -1.09, "HSE06-D3(BJ)": -1.1, "ωB97M-V": -1.03, "spread": "0.16 eV (16%)"}, "loss_by_H₂": {"equation": "C₃H₉Si* + H₂ → C₃H₁₀Si + H*", "top_eV": {"r²SCAN+rVV10": 2.55, "rev-vdW-DF2": 2.48, "optB88-vdW": 2.53, "HSE06-D3(BJ)": 2.57, "ωB97M-V": 2.67, "spread": "0.19 eV (7%)"}, "reaction_energy_with_the_by_product_in_the_gas_eV": {"r²SCAN+rVV10": 1.37, "rev-vdW-DF2": 1.31, "optB88-vdW": 1.5, "HSE06-D3(BJ)": 1.38, "ωB97M-V": 1.38, "spread": "0.19 eV (14%)"}, "vibrations": "calculated", "log10_rate_per_molecule_per_second": {"r²SCAN+rVV10": [-27.3, -21.4, -17.4], "rev-vdW-DF2": [-26.5, -20.7, -16.8], "optB88-vdW": [-27.1, -21.2, -17.2], "HSE06-D3(BJ)": [-27.5, -21.5, -17.5], "ωB97M-V": [-28.8, -22.6, -18.4], "spread": [2.3, 1.9, 1.6]}}, "notes_on_the_results": {"doubts": ["One more molecule can be added, and only our criterion on its energy stops the layer there."]}}}, "precursor_on_a_full_layer": {"Cu(111)": "It wasn't calculated, since this layer isn't shown to stay at any of these temperatures, by any of the methods.", "SiOCH": {"cell": "1.45 nm², with 121 atoms in the slab and its layer, 1×1 k-points and a cutoff of 570 eV", "whole_molecule": {"shortest_distances_Å": {"its H to the face's O": 2.41}, "height_of_its_Ir_above_the_undisturbed_layer's_highest_heavy_atom_Å": 0.1, "bader_charge_of_the_bound_molecule_e": 0.01, "binding_energy_eV": {"r²SCAN+rVV10": -0.67, "rev-vdW-DF2": -0.62, "optB88-vdW": -0.89, "HSE06-D3(BJ)": -0.79, "ωB97M-V": -0.76, "spread": "0.27 eV (40%)"}, "vibrations": "estimated", "desorption": {"log10_prefactor_per_second_at_250_C": 18.3, "log10_rate_constant_per_second": {"r²SCAN+rVV10": [11.7, 12.9, "at once"], "rev-vdW-DF2": [12.2, "at once", "at once"], "optB88-vdW": [9.0, 10.8, 12.0], "HSE06-D3(BJ)": [10.2, 11.8, 12.8], "ωB97M-V": [10.6, 12.1, 13.0], "spread": [3.2, null, null]}}}, "fastest_reaction_by_r²SCAN+rVV10_at_250_C": {"equation": "O–H* + Ir(MeCp)(chd) → O–Ir(chd)* + MeCpH", "sort": "exchange of its MeCp with the face's O–H", "lengths_at_its_top_Å": {"O–H, parting": 1.22, "H–C, forming": 1.39, "Ir–O, forming": 2.08}, "barrier_eV": {"r²SCAN+rVV10": 1.87, "rev-vdW-DF2": 1.85, "optB88-vdW": 1.67, "HSE06-D3(BJ)": 2.04, "ωB97M-V": 2.19, "spread": "0.52 eV (28%)"}, "top_eV": {"r²SCAN+rVV10": 1.2, "rev-vdW-DF2": 1.23, "optB88-vdW": 0.78, "HSE06-D3(BJ)": 1.26, "ωB97M-V": 1.43, "spread": "0.65 eV (54%)"}, "reaction_energy_with_the_by_product_in_the_gas_eV": {"r²SCAN+rVV10": 1.76, "rev-vdW-DF2": 1.68, "optB88-vdW": 1.28, "HSE06-D3(BJ)": 1.78, "ωB97M-V": 1.85, "spread": "0.57 eV (32%)"}, "desorption_barrier_of_the_by_product_eV": {"r²SCAN+rVV10": 1.25, "rev-vdW-DF2": 1.15, "optB88-vdW": 1.25, "HSE06-D3(BJ)": 1.19, "ωB97M-V": 1.21, "spread": "0.10 eV (8%)"}, "vibrations": "estimated", "log10_prefactor_per_second_at_250_C": 12.6}, "log10_rate_of_the_fastest_reaction_per_site_per_second": {"r²SCAN+rVV10": [-17.1, -13.4, -11.3], "rev-vdW-DF2": [-16.4, -13.4, -11.5], "optB88-vdW": [-11.5, -9.1, -7.9], "HSE06-D3(BJ)": [-17.3, -13.8, -11.7], "ωB97M-V": [-18.1, -15.3, -13.1], "spread": [6.6, 6.2, 5.2]}, "other_reactions": [{"equation": "O–H* + Ir(MeCp)(chd) → O–Ir(MeCp)(chd·H)*", "r²SCAN+rVV10": {"top_eV": 1.3, "reaction_energy_eV": -0.01}, "notes_on_the_results": {"doubts": ["At 250 °C its product mostly falls back."]}}, {"equation": "O–[C₃H₉Si]* + Ir(MeCp)(chd) → O–Ir(chd)* + [C₃H₉Si]MeCp, where the inhibitor's group is in square brackets", "doubts": ["Its way in between the inhibitors wasn't followed all the way from the gas, and may have a higher point."], "r²SCAN+rVV10": {"top_eV": 2.75, "reaction_energy_with_the_by_product_in_the_gas_eV": 2.65}}]}}, "precursor_on_a_layer_with_one_molecule_missing": {"Cu(111)": "It wasn't calculated, since this layer isn't shown to stay at any of these temperatures, by any of the methods.", "SiOCH": "The cell holds one molecule, so this is the clean surface."}, "comparison": {"about": "These are calculated steps on ideal slabs, and no forecast of whether or where a film grows, even where the methods agree. A rule that we built on such steps called 22 of 50 published cases of selective deposition rightly (44%), where always saying “no selectivity” gets 25. What follows comes from the same states as the rates above. The precursor's uptake is how often an empty site gains it for at least a second. Where the bound molecule stays that long, every collision is assumed to count, less any that a calculated saddle before that state turns back. Otherwise it's the collisions times the chance of its likeliest reaction that leaves its central atom there. It has a range where a product can fall back or carry that atom off, or where the whole molecule, if it ignored its neighbours, would fill most sites but leaves within a second, as the further step that uses that state up takes a second or no time. Where r²SCAN+rVV10 has a by-product leave within that second, its calculated exit is the further step, and gives no range. By our own criterion the inhibitor stays where a lone molecule takes the layer's form within 100 s at 100 Pa, and then can't return to the gas within a second. A form that loses an H to a metal, or an acidic one to a bare metallic nitride's N or a metal's adsorbed O (whose hop to the metal is assumed), stays instead unless it's over 0.2 eV uphill in free energy, with that H adsorbed or gone as H₂ at 0.1 Pa, and always where we lack the H's energy. The layer is then taken to be complete, unless heat removes one of its molecules, or takes one over the top of a scission on a metal (other than a β hydrogen's), within a second, which may only thin it, and the precursor then has no rate. Nor has it where a form that wouldn't last crosses such a top, or loses one of two fragments other than H, sooner than it returns to the gas. Otherwise, where no form stays the surface is taken to be clean, though a few molecules may still break there, and where only another form does, whose layer wasn't calculated, the precursor has no rate. A layer is full by our own cut-off on what a further molecule gains, and a missing molecule's site is as it was before the inhibitor came. Further bonds, cross-links and reactions of a molecule's leftover ligands are left out, and only a few sorts of loss were searched. A form that has given off a by-product is assumed not to return, though on a hydroxylated oxide it might, by taking a neighbouring OH's proton.", "the_inhibitor's_fate": {"Cu(111)": {"r²SCAN+rVV10": ["doesn't stay", "doesn't stay", "doesn't stay"], "rev-vdW-DF2": ["doesn't stay", "doesn't stay", "doesn't stay"], "optB88-vdW": ["doesn't stay", "doesn't stay", "doesn't stay"]}, "SiOCH": {"note": "These leave out its decomposition, which has no calculated rate.", "r²SCAN+rVV10": ["stays", "stays", "stays"], "rev-vdW-DF2": ["stays", "stays", "stays"], "optB88-vdW": ["stays", "stays", "stays"], "HSE06-D3(BJ)": ["stays", "stays", "stays"], "ωB97M-V": ["stays", "stays", "stays"]}}, "log10_of_the_precursor's_uptake_on_Cu(111)_over_that_on_SiOCH": {"without the inhibitor": {"r²SCAN+rVV10": [10.3, 8.8, 6.6], "rev-vdW-DF2": [7.4, 4.4, 3.5], "optB88-vdW": [5.9, 3.9, "1.7 to 3.5"], "spread": [4.4, 4.9, 4.9]}}, "at_250_C": {"the inhibitor": "By r²SCAN+rVV10, on Cu(111) the inhibitor doesn't stay, and on SiOCH it stays. On SiOCH one more molecule would still lower the free energy, by about 0.4 eV, so a real layer may be denser, and may block better. On SiOCH the layer that we call full hides only 20% of the face, not counting any groups of the face's own. On SiOCH no rate is given for the layer's loss by heat.", "without the inhibitor": "By r²SCAN+rVV10, on Cu(111) the precursor is taken up by reacting (Ir(MeCp)(chd) → Ir(chd)* + MeCp*), at about 10^0 s⁻¹. On SiOCH the precursor is taken up by reacting (O–H* + Ir(MeCp)(chd) → O–Ir(chd)* + MeCpH), at about 10^-9 s⁻¹. On SiOCH that reaction may have an easier way than the one that is given, so the rate may be too low. Its calculated uptake is at least tenfold faster on Cu(111) by all 3 methods. It's under 10^-4 s⁻¹ on both by rev-vdW-DF2."}}, "run_times": {"about": "Measured hours of all the calculations that this pair draws on, most of which other records share. A card is a GPU.", "programs": ["dft", "dft", "PET-MAD-S 1.6.0", "dft-python", "simple-dftd3 1.7"], "r²SCAN+rVV10": {"core_hours": 1511.33}, "rev-vdW-DF2": {"core_hours": 113.93}, "optB88-vdW": {"core_hours": 108.4}, "HSE06-D3(BJ)": {"core_hours": 39.46, "card_hours": 0.09}, "ωB97M-V": {"core_hours": 135.06, "card_hours": 0.17}, "searches, and other runs": {"core_hours": 466.75, "card_hours": 0.21}}}